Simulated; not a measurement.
{"formula": "Mg4TeSe3", "space_group": "R3m", "property": "surface energy and band edges", "of": {"face": "(1 0 -1 1)", "terminations": ["half a plane of Te, with Mg at 0.24 Å beneath it as cut", "half a plane of Te, with Mg at 0.69 Å beneath it as cut"]}, "method": {"name": "r²SCAN+rVV10 on a slab", "program": "dft"}, "notes": ["The cut leaves half of one plane on each side, and a face that ends in a whole plane can have very different values.", "The slab's two sides differ, so its energy and stress are their means, and any pair of numbers is in the order of the terminations.", "The slab is bare and stoichiometric. A learned potential (PET-OMat) chose its cut.", "The values leave out spin–orbit coupling.", "The remaining notes are on the crystal's structure and ground state.", "The gap in r²SCAN+rVV10 is typically 20 to 30% too narrow, by our tests.", "With spin–orbit coupling a gap in r²SCAN+rVV10 is usually too narrow, so it needn't be nearer the real one than the gap without."], "caution": "Some of these results are doubtful; see the notes after them.", "structure": {"cell": {"a": 4.278, "c": 42.023}, "sites": [["Mg", "3a", 0, 0, 0], ["Mg", "3a", 0, 0, 0.2403], ["Mg", "3a", 0, 0, 0.4936], ["Mg", "3a", 0, 0, 0.7467], ["Te", "3a", 0, 0, 0.3065], ["Se", "3a", 0, 0, 0.0611], ["Se", "3a", 0, 0, 0.5547], ["Se", "3a", 0, 0, 0.8078]], "relaxed_in": "r²SCAN+rVV10", "starting_structure": "a calculated one, made by putting other elements into a structure from the Materials Project or the Crystallography Open Database and relaxing it with the learned potential PET-OMat", "slab": {"atoms": 80, "thickness_A": 18.5, "surface_cell": {"a": 8.56, "b": 14.22, "gamma": 98.6}}}, "values": {"mean_surface_energy_J_per_m2": null, "ionisation_energy_eV": null, "electron_affinity_eV": null}, "ground_state": {"method": "r²SCAN+rVV10", "program": "dft", "energy_above_hull_meV_per_atom": 37, "magnetic_order": "none"}, "notes_on_the_results": {"notes": ["As cut, the slab has an electric field inside, from a polar cut or from charge that passes between its sides, and it wasn't relaxed. Another termination of this face needn't have one. Such a field tilts a slab's levels, and makes its energy depend on its thickness. So its figures are unreliable, and none is given as a value.", "The cut breaks 6.6 Mg–Se (2.60 Å) and 3.3 Mg–Te (2.72 to 2.78 Å) bonds per nm², for the two new faces together."], "on_the_method": {"known_error": "None applies, since it gives no value."}}, "run_times": {"this_property": ["The learned potential PET-OMat, first guess at the structure, which DFT may not use (8 atoms): 7 s on 4 vCPUs (Intel Xeon).", "The learned potential PET-OMat, screening and relaxations of candidate slabs, 4 runs (at most 128 atoms): from 63 s (1 face) to 3.4 min (13 faces) on 16 vCPUs, summing to 6.9 min.", "r²SCAN+rVV10 relaxation in a fixed cell, 4 runs (cell with vacuum, 4 steps): from 26 s (40 atoms, 4 k-points) to 82 s (64 atoms, 6 k-points) on 16 vCPUs, summing to 3.7 min.", "r²SCAN+rVV10 single point, 9 runs: from 8 s (8 atoms, 60 k-points) to 4.5 min (40 atoms, 5 k-points, cell with vacuum) on 4 vCPUs, summing to 8.4 min.", "r²SCAN+rVV10 single point, 16 runs: from 19 s (40 atoms, 3 k-points, cell with vacuum) to 9.6 min (128 atoms, 16 k-points, cell with vacuum) on 16 vCPUs, summing to 36 min.", "r²SCAN+rVV10 single point with band energies, 2 runs (64 atoms, cell with vacuum): 2.4 min (5 k-points, bands at 15 k-points) and 2.4 min (6 k-points, bands at 17 k-points) on 16 vCPUs (AMD EPYC).", "r²SCAN+rVV10 single point with band energies (8 atoms, 49 k-points, bands at 1 k-point): 10 s on 4 vCPUs (AMD EPYC).", "HSE06 single point with band energies (8 atoms, 49 k-points, bands at 1 k-point): 29 s on 16 vCPUs (Intel Xeon).", "HSE06 single point, 2 runs (40 atoms, cell with vacuum): 5.4 min (2 k-points) and 8.0 min (3 k-points) on 16 vCPUs.", "Together these used 18 vCPU-hours.", "These runs were for 6 cuts of its faces together."]}}